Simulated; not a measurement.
{"formula": "BaSn2F6", "space_group": "C2/c", "property": "band gap under pressure", "method": {"name": "r²SCAN, from cells of slightly less and more volume with the shape and atoms relaxed, at 0 K", "program": "dft", "known_error": "In our tests of r²SCAN on nine mostly stiff crystals without moments, the gap's dE/d ln V was on average 1.0 eV from the measured one and its dE/dP 7 meV per GPa, though a soft crystal's error per GPa can be many times that."}, "notes": ["The slopes leave out spin–orbit coupling, which can change them.", "The remaining notes are on the crystal's structure and ground state.", "The gap of a halide in r²SCAN is typically 25 to 35% too narrow, by our tests."], "caution": "Some of these results are doubtful; see the notes after them.", "values": {"gap_slope_with_pressure_meV_per_GPa": -64.9, "gap_slope_with_log_volume_eV": 1.54, "least_direct_gap_slope_with_log_volume_eV": 0.26, "hydrostatic_bulk_modulus_GPa": 23.8}, "structure": {"cell": {"a": 11.934, "b": 8.185, "c": 8.412, "beta": 126.37}, "sites": [["Ba", "4e", 0, 0.1396, 0.25], ["Sn", "8f", 0.1615, 0.4064, 0.7434], ["F", "8f", 0.0866, 0.3648, 0.1184], ["F", "8f", 0.14, 0.0066, 0.6082], ["F", "8f", 0.1941, 0.3821, 0.5268]], "relaxed_in": "r²SCAN", "starting_structure": "a calculated one from the Alexandria database"}, "ground_state": {"method": "r²SCAN", "program": "dft", "energy_above_hull_meV_per_atom": 0, "band_gap_eV": 4.26, "band_gap_with_spin_orbit_eV": 4.24, "magnetic_order": "none"}, "notes_on_the_results": {"notes": ["With 2% less and more volume (steps of 0.02 in ln V), and the shape and atoms relaxed, the pressure changes by +0.49 and −0.46 GPa, which is a bulk modulus of 23.8 GPa. Each 1% of volume changes a by 0.17%, b by 0.75% and c by −0.02%, and the angles too.", "The r²SCAN gap changes by −32 meV when squeezed and by +30 meV when stretched, so dE/d ln V is 1.54 eV and dE/dP is −64.9 meV per GPa.", "The least direct gap changes by −6 meV when squeezed and by +5 meV when stretched, so its dE/d ln V is 0.26 eV and its dE/dP is −11.1 meV per GPa.", "A slope of under 1 eV in the volume is within the method's error, so even its sign is unsure."]}, "run_times": {"this_property": ["r²SCAN relaxation in a fixed cell, 9 runs (18 atoms, 5×5×5 k-mesh): from 14 s (2 steps) to 38 s (6 steps) on 16 vCPUs (AMD EPYC), summing to 3.6 min.", "r²SCAN single point with band energies, 3 runs (18 atoms, 36 k-points, bands at 50 k-points): 12 to 13 s each on 16 vCPUs (AMD EPYC), summing to 37 s.", "Together these used 68 vCPU-minutes."]}}